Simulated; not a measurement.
{"formula": "Mg6Rh5Sn", "space_group": "Immm", "property": "plasma frequency and Fermi velocity", "method": {"name": "r²SCAN", "program": "The DFT code and BoltzTraP2 26.3.1", "known_error": "In our tests on 28 metals, its plasma frequencies missed the measured ones by 13% in the median and were mostly too high, most of all in the magnets Fe and FeSn, at 1.7 and 2.6 times the measured."}, "notes": ["BoltzTraP2 interpolated the bands from 454 irreducible k-points. The sums over the Fermi surface are at 300 K, without spin–orbit coupling. The plasma frequency is Drude's, unscreened. All electrons are taken to have one mean free path λ, which isn't calculated. Correlations that make electrons heavier are left out."], "structure": {"cell": {"a": 4.397, "b": 6.547, "c": 13.002}, "sites": [["Mg", "4g", 0, 0.2145, 0], ["Mg", "8l", 0, 0.2702, 0.3237], ["Rh", "2b", 0, 0.5, 0.5], ["Rh", "4i", 0, 0, 0.1715], ["Rh", "4j", 0.5, 0, 0.3506], ["Sn", "2c", 0.5, 0.5, 0]], "relaxed_in": "r²SCAN", "starting_structure": "a calculated one from the Alexandria database"}, "values": {"plasma_frequency_eV": 4.0, "rms_fermi_velocity_1e5_m_per_s": 6.51, "resistivity_times_mean_free_path_1e-16_ohm_m2": 21.4, "lowest_plasma_frequency_eV": 3.56, "highest_plasma_frequency_eV": 4.29, "resistivity_times_mean_free_path_along_best_axis_1e-16_ohm_m2": 18.7, "resistivity_times_mean_free_path_along_worst_axis_1e-16_ohm_m2": 27.0}, "ground_state": {"method": "r²SCAN", "program": "dft", "energy_above_hull_meV_per_atom": 68, "magnetic_order": "none"}, "notes_on_the_results": {"notes": ["The plasma frequency is 4.29 eV along a, 4.11 along b and 3.56 along c, with a root mean square of 4.00. On their own k-mesh, these sums have 0.23 states per eV and atom at the Fermi level.", "The resistivity times λ is 18.7 × 10⁻¹⁶ Ω m² along a, 20.1 along b and 27.0 along c, with a harmonic mean of 21.4."]}, "run_times": {"this_property": ["r²SCAN single point with band energies, 5 runs (12 atoms, 243 k-points): from 10 s (bands at 454 k-points) to 18 s (bands at 188 k-points) on 16 vCPUs, summing to 71 s.", "BoltzTraP2, band interpolation and Boltzmann transport, 3 runs (12 atoms, 5 bands): from 6 s (77 irreducible k-points) to 8 s (454 irreducible k-points) on 4 vCPUs (AMD EPYC), summing to 22 s.", "Together these used 20 vCPU-minutes."]}}